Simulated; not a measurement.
{"formula": "La2AgZn2", "space_group": "C2/m", "property": "optical response and colour of a metal", "method": {"name": "r²SCAN", "program": "dft", "known_error": "In our tests on 21 metals, its reflectance near 633 nm missed the measured one by 4 percentage points in the median, but by 19 to 28 in copper, TiN and AuAl₂, and in an earlier test by 38 in VN."}, "notes": ["The spectrum is that of independent particles, without local fields or spin–orbit coupling. The free electrons' damping isn't calculated, but taken as 0.1 eV. The transitions between bands are smeared by 0.1 eV, and their lifetimes, which would smooth peaks and dips, are left out.", "A reflectance is a flat surface's at normal incidence, and the colour is that of its mirror reflection in daylight. They and ε are means over polarisations. The film is free-standing and has that mean ε, and the sunlight is AM1.5G. The sphere is far smaller than the wavelength, and a value for a range is a mean over photon energy.", "r²SCAN puts the filled d bands of Ag too high, so any transitions from them begin too low, in a true metal by some tenths of an eV. r²SCAN misplaces the f levels of La, so the transitions from or to them are unreliable.", "The lowest plasmon is taken as the first energy at which ε₁ rises through zero with an ε₂ under 2, or under 5 if that zero is sharp. The strongest peak of energy loss can lie far higher. Over 8 eV ε₁ often grazes zero, so the plasmon can be many eV wide, and another zero could have counted. Its energy hasn't been tested against measurement."], "values": {"unscreened_plasma_energy_of_free_electrons_eV": 2.46, "least_unscreened_plasma_energy_over_polarisations_eV": 2.32, "polarisation_of_plasmon_and_onset": "none, as they are those of the mean ε", "lowest_plasmon_eV": 11.58, "interband_onset_eV": null, "reflectance_percent": {"450 nm": 55, "550 nm": 63, "633 nm": 64, "650 nm": 65}, "permittivity_at_633_nm": {"ε1": -10, "ε2": 17}, "interband_ε2": {"0.5 eV": 90, "0.75 eV": 64, "1 eV": 45, "1.25 eV": 34, "1.5 eV": 26, "2 eV": 17, "3 eV": 7.1, "5 eV": 4.8}, "plasmonic_quality_−ε1/ε2_at_633_nm": 0.58, "colour_CIELAB": {"L*": 83, "a*": -1, "b*": 7, "C*": 7}, "sunlight_absorbed_by_an_opaque_piece_percent": 36, "daylight_through_a_10_nm_film_percent": 29, "width_of_hyperbolic_range_eV": 0.0, "absorption_of_a_small_sphere_in_water_um2_per_um3": {"400 to 700 nm": 25, "700 to 1350 nm": 4.8}, "mean_interband_ε2_from_800_to_2500_nm": 49}, "structure": {"cell": {"a": 10.399, "b": 4.761, "c": 11.177, "beta": 115.66}, "sites": [["La", "4i", 0.0223, 0, 0.3365], ["La", "4i", 0.2045, 0, 0.1098], ["Ag", "4i", 0.2714, 0, 0.6535], ["Zn", "4i", 0.362, 0, 0.4357], ["Zn", "4i", 0.4992, 0, 0.1108]], "relaxed_in": "r²SCAN", "starting_structure": "a calculated one from the Alexandria database"}, "ground_state": {"method": "r²SCAN", "program": "dft", "energy_above_hull_meV_per_atom": 25, "magnetic_order": "none"}, "notes_on_the_results": {"notes": ["The free electrons' plasma energy is 2.46 eV (2.6 along a, 2.5 along b and 2.3 perpendicular to the ab plane). With the transitions between bands, the lowest plasmon lies at 11.58 eV, where the mean ε₁ rises through zero and ε₂, with the free electrons' part, is 0.60.", "The mean ε₂ of the transitions between bands is already over 1 at 0.3 eV, the lowest energy that is looked at, so no onset is given. A clear window, in which it stays under 1 just above the plasmon, is looked for only where the plasmon lies under 5 eV.", "At 633 nm, by axis, ε is −16 + 21i along a, −7.7 + 15i along b and −6.9 + 16i perpendicular to the ab plane. Depending on the polarisation, the reflectance runs from 60 to 71%, a contrast of 10 points by the unrounded values.", "The absorption of a small sphere of it in water has no strong, clear peak between 0.5 and 5 eV, but rises to 95 μm² per μm³ by 5 eV. The sphere's plasmon needs ε₁ near −3.5 and a small ε₂.", "From 3.27 eV to 3.89 eV, ε₁ is negative for one polarisation and positive for another, and that is the widest of several such stretches. But to count as hyperbolic it has to be larger in size than ε₂ in both, and no such range is 0.05 eV wide. Within that stretch it comes nearest at 3.44 eV, where ε is −5.6 + 7.4i along a and 0.85 + 6.4i along b."]}, "run_times": {"this_property": ["r²SCAN single point with independent-particle optics (10 atoms, 288 k-points, 144-point k-mesh for the optics, 184 bands, k·p interpolation between the k-points): 50 s on 16 vCPUs (AMD EPYC)."]}}